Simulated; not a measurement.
{"formula": "AgPd2S4", "space_group": "Fd-3m", "property": "electric field gradients and quadrupole couplings", "method": {"name": "r²SCAN", "program": "dft", "known_error": "In our tests on 74 crystals, 83 quadrupole couplings of various elements lay typically 10% from the measured ones, and within 25% four times in five, though small ones can be far off."}, "notes": ["The gradients are for atoms at rest. Vzz is the tensor's principal value of largest size. A coupling is the size of eQVzz/h, for the isotope's tabulated quadrupole moment Q (Stone, IAEA, INDC(NDS)-0833, 2021)."], "structure": {"origin_choice": 2, "cell": {"a": 10.252}, "sites": [["Ag", "8a", 0.125, 0.125, 0.125], ["Pd", "16d", 0.5, 0.5, 0.5], ["S", "32e", 0.2647, 0.2647, 0.2647]], "relaxed_in": "r²SCAN", "starting_structure": "a calculated one from the Alexandria database"}, "values": {"sites": {"Ag": {"Vzz_1e21_V_per_m2": 0.0}, "Pd": {"Vzz_1e21_V_per_m2": null}, "S": {"Vzz_1e21_V_per_m2": -1.53, "asymmetry": 0.0, "Vzz_axis": "along ⟨111⟩ (towards a neighbouring Ag)", "isotope": "33S", "quadrupole_coupling_size_MHz": 2.57, "highest_NQR_line_MHz": 1.29}}}, "ground_state": {"method": "r²SCAN", "program": "dft", "energy_above_hull_meV_per_atom": 67, "magnetic_order": "none"}, "notes_on_the_results": {"notes": ["In 10²¹ V/m², Vzz comes out as −2.54 (asymmetry 0.00) at Pd. That isn't given as a value, since it's what is left of large parts that cancel, on which our codes have disagreed.", "Among the atoms of S, Vzz lies along 4 different directions.", "By Löwdin's projections, S's p orbital along the axis of Vzz holds 1.55 electrons, and the two across it 1.49 each on average. These counts move charge from anions to cations, so they compare only between sites with like neighbours, and to about 0.03 electron. In our tests an imbalance of under 0.2 electron followed the gradient poorly."]}, "run_times": {"this_property": ["r²SCAN single point with electric field gradients, 2 runs (14 atoms): 15 s (7×7×7 k-mesh) and 21 s (9×9×9 k-mesh) on 4 vCPUs (AMD EPYC).", "r²SCAN single point (14 atoms, 7×7×7 k-mesh): 19 s on 4 vCPUs (AMD EPYC).", "Together these used 3.7 vCPU-minutes."]}}